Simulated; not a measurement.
{"series": "Responses to fields and strains: Fluorite oxides, in a cell of 32 formula units, as a (101) film at -3% strain", "what_changes": "the host", "about": "These values are gathered from the members' own records, and the series may have further members that aren't given here. A pair of members is compared in the methods that have both. The methods disagree on it if two put it in opposite orders, each by more than any stated margin, and it's otherwise too close to tell if one is within that margin. Signs are counted likewise. A percentage is null where the mean size is within the margin. Agreement between methods doesn't show that they're right.", "quantities": [{"quantity": "the polar phase's static permittivity normal to the film", "methods_and_checks": ["DFT, for one domain at 0 K, from structures that the learned potential PET-MAD proposed. Each functional has its own relaxations. Against measurements, the static permittivity of stress-free cells in r²SCAN+rVV10 had errors of −31 to +145% (8 values) in HfO2 and its alloys and −11 to +27% (6 values) in ZrO2 and its alloys."], "members": [{"member": "Hf0.5Zr0.5O2", "r²SCAN+rVV10": 23.5, "r²SCAN": 24.3, "PBEsol": 24.5, "LDA": 22.8}, {"member": "HfO2", "r²SCAN+rVV10": 21.5, "r²SCAN": 22.3, "PBEsol": 22.6, "LDA": 21.1}, {"member": "ZrO2", "r²SCAN+rVV10": 25.7, "r²SCAN": 26.6, "PBEsol": 26.7, "LDA": 24.6}], "agreement": {"margin": 0.2, "all methods": {"on_each_member's_sign": {"agree": 3, "disagree": 0}, "on_each_pair's_order": {"agree": 3, "disagree": 0}}, "r²SCAN against r²SCAN+rVV10": {"on_each_member's_sign": {"agree": 3, "disagree": 0}, "on_each_pair's_order": {"agree": 3, "disagree": 0}, "mean_difference": 0.833, "mean_absolute_difference_as_percent_of_the_mean_size": 3.5, "mean_absolute_difference_in_changes_between_members_as_percent_of_their_mean_size": 2.4}, "PBEsol against r²SCAN+rVV10": {"on_each_member's_sign": {"agree": 3, "disagree": 0}, "on_each_pair's_order": {"agree": 3, "disagree": 0}, "mean_difference": 1.03, "mean_absolute_difference_as_percent_of_the_mean_size": 4.4, "mean_absolute_difference_in_changes_between_members_as_percent_of_their_mean_size": 2.4}, "LDA against r²SCAN+rVV10": {"on_each_member's_sign": {"agree": 3, "disagree": 0}, "on_each_pair's_order": {"agree": 3, "disagree": 0}, "mean_difference": -0.733, "mean_absolute_difference_as_percent_of_the_mean_size": 3.1, "mean_absolute_difference_in_changes_between_members_as_percent_of_their_mean_size": 16.7}}}, {"quantity": "the polar phase's e33, in C/m²", "methods_and_checks": ["DFT, for one domain at 0 K, from structures that the learned potential PET-MAD proposed. Each functional has its own relaxations. Signs are for an axis along the polarisation, as counted from the fluorite structure. This quantity wasn't checked against measurements in HfO2 or ZrO2."], "members": [{"member": "Hf0.5Zr0.5O2", "r²SCAN+rVV10": -2.06, "r²SCAN": -1.9, "PBEsol": -1.97, "LDA": -2.19}, {"member": "HfO2", "r²SCAN+rVV10": -1.86, "r²SCAN": -1.73, "PBEsol": -1.79, "LDA": -1.96}, {"member": "ZrO2", "r²SCAN+rVV10": -2.29, "r²SCAN": -2.1, "PBEsol": -2.18, "LDA": -2.47}], "agreement": {"margin": 0.015, "all methods": {"on_each_member's_sign": {"agree": 3, "disagree": 0}, "on_each_pair's_order": {"agree": 3, "disagree": 0}}, "r²SCAN against r²SCAN+rVV10": {"on_each_member's_sign": {"agree": 3, "disagree": 0}, "on_each_pair's_order": {"agree": 3, "disagree": 0}, "mean_difference": 0.16, "mean_absolute_difference_as_percent_of_the_mean_size": 7.7, "mean_absolute_difference_in_changes_between_members_as_percent_of_their_mean_size": 14.0}, "PBEsol against r²SCAN+rVV10": {"on_each_member's_sign": {"agree": 3, "disagree": 0}, "on_each_pair's_order": {"agree": 3, "disagree": 0}, "mean_difference": 0.09, "mean_absolute_difference_as_percent_of_the_mean_size": 4.3, "mean_absolute_difference_in_changes_between_members_as_percent_of_their_mean_size": 9.3}, "LDA against r²SCAN+rVV10": {"on_each_member's_sign": {"agree": 3, "disagree": 0}, "on_each_pair's_order": {"agree": 3, "disagree": 0}, "mean_difference": -0.137, "mean_absolute_difference_as_percent_of_the_mean_size": 6.6, "mean_absolute_difference_in_changes_between_members_as_percent_of_their_mean_size": 18.6}}}, {"quantity": "the polar phase's d33 with its plane clamped, in pm/V", "methods_and_checks": ["DFT, for one domain at 0 K, from structures that the learned potential PET-MAD proposed. Each functional has its own relaxations. Signs are for an axis along the polarisation, as counted from the fluorite structure. This quantity wasn't checked against measurements in HfO2 or ZrO2."], "members": [{"member": "Hf0.5Zr0.5O2", "r²SCAN+rVV10": -6.91, "r²SCAN": -8.29, "PBEsol": -7.07, "LDA": -5.88}, {"member": "HfO2", "r²SCAN+rVV10": -6.09, "r²SCAN": -7.41, "PBEsol": -6.35, "LDA": -5.16}, {"member": "ZrO2", "r²SCAN+rVV10": -7.66, "r²SCAN": -8.97, "PBEsol": -7.69, "LDA": -6.61}], "agreement": {"margin": 0.05, "all methods": {"on_each_member's_sign": {"agree": 3, "disagree": 0}, "on_each_pair's_order": {"agree": 3, "disagree": 0}}, "r²SCAN against r²SCAN+rVV10": {"on_each_member's_sign": {"agree": 3, "disagree": 0}, "on_each_pair's_order": {"agree": 3, "disagree": 0}, "mean_difference": -1.34, "mean_absolute_difference_as_percent_of_the_mean_size": 19.4, "mean_absolute_difference_in_changes_between_members_as_percent_of_their_mean_size": 4.5}, "PBEsol against r²SCAN+rVV10": {"on_each_member's_sign": {"agree": 3, "disagree": 0}, "on_each_pair's_order": {"agree": 3, "disagree": 0}, "mean_difference": -0.15, "mean_absolute_difference_as_percent_of_the_mean_size": 2.2, "mean_absolute_difference_in_changes_between_members_as_percent_of_their_mean_size": 14.6}, "LDA against r²SCAN+rVV10": {"on_each_member's_sign": {"agree": 3, "disagree": 0}, "on_each_pair's_order": {"agree": 3, "disagree": 0}, "mean_difference": 1.0, "mean_absolute_difference_as_percent_of_the_mean_size": 14.6, "mean_absolute_difference_in_changes_between_members_as_percent_of_their_mean_size": 7.6}}}, {"quantity": "the tetragonal phase's static permittivity normal to the film, with its fourfold axis at about 45° to the film's normal", "methods_and_checks": ["DFT, for one domain at 0 K, from structures that the learned potential PET-MAD proposed. Each functional has its own relaxations. Against measurements, the static permittivity of stress-free cells in r²SCAN+rVV10 had errors of −31 to +145% (8 values) in HfO2 and its alloys and −11 to +27% (6 values) in ZrO2 and its alloys."], "members": [{"member": "Hf0.5Zr0.5O2", "note": "Its own record lists a doubt. The tetragonal phase's atoms moved further after its cell was relaxed, which leaves a stress of 3.3 GPa in r²SCAN.", "r²SCAN+rVV10": 42.1, "PBEsol": 45.1, "LDA": 37.9}, {"member": "ZrO2", "r²SCAN+rVV10": 36.9, "r²SCAN": 39.4, "PBEsol": 39.5, "LDA": 34.1}]}, {"quantity": "the monoclinic phase's static permittivity normal to the film, with its long axis (when stress-free) at about 45° to the film's normal, its twofold axis in the film's plane and the normal within its acute angle", "methods_and_checks": ["DFT, for one domain at 0 K, from structures that the learned potential PET-MAD proposed. Each functional has its own relaxations. Against measurements, the static permittivity of stress-free cells in r²SCAN+rVV10 had errors of −31 to +145% (8 values) in HfO2 and its alloys and −11 to +27% (6 values) in ZrO2 and its alloys."], "members": [{"member": "Hf0.5Zr0.5O2", "note": "In every method the monoclinic cell lies 34 to 36% of the way from the pure phase to the tetragonal phase, so its permittivity can be far from an undistorted one's.", "r²SCAN+rVV10": 20.6, "r²SCAN": 20.9, "PBEsol": 21.4, "LDA": 20.4}, {"member": "HfO2", "note": "In every method the monoclinic cell lies 31 to 34% of the way from the pure phase to the tetragonal phase, so its permittivity can be far from an undistorted one's.", "r²SCAN+rVV10": 19.2, "r²SCAN": 19.6, "PBEsol": 20.1, "LDA": 19.1}, {"member": "ZrO2", "note": "In every method the monoclinic cell lies 37 to 40% of the way from the pure phase to the tetragonal phase, so its permittivity can be far from an undistorted one's.", "r²SCAN+rVV10": 22.0, "r²SCAN": 22.1, "PBEsol": 22.7, "LDA": 21.8}], "agreement": {"margin": 0.2, "all methods": {"on_each_member's_sign": {"agree": 3, "disagree": 0}, "on_each_pair's_order": {"agree": 3, "disagree": 0}}, "r²SCAN against r²SCAN+rVV10": {"on_each_member's_sign": {"agree": 3, "disagree": 0}, "on_each_pair's_order": {"agree": 3, "disagree": 0}, "mean_difference": 0.267, "mean_absolute_difference_as_percent_of_the_mean_size": 1.3, "mean_absolute_difference_in_changes_between_members_as_percent_of_their_mean_size": 10.7}, "PBEsol against r²SCAN+rVV10": {"on_each_member's_sign": {"agree": 3, "disagree": 0}, "on_each_pair's_order": {"agree": 3, "disagree": 0}, "mean_difference": 0.8, "mean_absolute_difference_as_percent_of_the_mean_size": 3.9, "mean_absolute_difference_in_changes_between_members_as_percent_of_their_mean_size": 7.1}, "LDA against r²SCAN+rVV10": {"on_each_member's_sign": {"agree": 3, "disagree": 0}, "on_each_pair's_order": {"agree": 3, "disagree": 0}, "mean_difference": -0.167, "mean_absolute_difference_as_percent_of_the_mean_size": 0.8, "mean_absolute_difference_in_changes_between_members_as_percent_of_their_mean_size": 3.6}}}]}